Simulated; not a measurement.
{"formula": "CsGdCl4", "space_group": "P-1", "property": "relaxed structure and formation energy", "method": {"name": "r²SCAN+rVV10", "program": "dft"}, "notes": ["The hull is built from a list of measured and predicted phases of these elements, in the same method. Most of those were relaxed by a learned potential and then loosely by DFT, which in a few left the potential's cell as it was.", "A label such as Cl1 counts that element's sites, in the structure's order.", "The formation energy is relative to bcc Cs, ferromagnetic hcp Gd and Cl₂ molecules.", "Its gap is called direct or indirect in the zone of the magnetic cell, which is twice as large as the crystal's primitive cell and folds its bands.", "The gap of a halide in r²SCAN+rVV10 is typically 25 to 35% too narrow, by our tests.", "r²SCAN+rVV10 can choose the wrong magnetic order, or give one to a crystal that really has none."], "caution": "Some of these results are doubtful; see the notes after them.", "structure": {"cell": {"a": 6.461, "b": 6.852, "c": 8.365, "alpha": 90.01, "beta": 96.25, "gamma": 100.91}, "sites": [["Cs", "2i", 0.2433, 0.2786, 0.047], ["Gd", "2i", 0.1903, 0.7977, 0.4464], ["Cl", "2i", 0.0967, -0.0035, 0.7044], ["Cl", "2i", 0.1206, 0.512, 0.6825], ["Cl", "2i", 0.3062, 0.7791, 0.1504], ["Cl", "2i", 0.4124, 0.2048, 0.4322]], "relaxed_in": "r²SCAN+rVV10", "before_relaxation": {"source": "a guess, made by putting other elements into another crystal's structure, and relaxing or resizing it with learned potentials", "space_group": "P-1", "cell": {"a": 6.867, "b": 6.954, "c": 8.222, "alpha": 90.13, "beta": 90.97, "gamma": 103.5}, "sites": [["Cs", "2i", 0.2378, 0.2852, 0.0373], ["Gd", "2i", 0.2, 0.8052, 0.4484], ["Cl", "2i", 0.0677, 0.0018, 0.6975], ["Cl", "2i", 0.0971, 0.509, 0.6796], ["Cl", "2i", 0.3267, 0.7846, 0.147], ["Cl", "2i", 0.4363, 0.2021, 0.4247]]}}, "values": {"formation_energy_eV_per_atom": -2.614, "energy_above_hull_meV_per_atom": 13, "cohesive_energy_eV_per_atom": 4.33, "band_gap_eV": 3.95, "gap_is_direct": true, "least_direct_gap_eV": 3.95, "density_g_per_cm3": 3.97, "volume_Å3_per_atom": 30.11, "magnetic_order": "antiferromagnetic", "kind_of_order_is_decided_in_this_method": false, "net_moment_μB_per_formula_unit": 0.0, "dimensions_of_bonding": 3, "is_polar": false, "nearest_neighbours_Å": {"Gd–Cl": 2.66, "Cs–Cl": 3.36}, "neighbours": {"Cs": "9 Cl at 3.36 to 3.89 Å [1 more Cl at 4.45 Å]", "Gd": "7 Cl at 2.66 to 2.89 Å", "Cl1": "2 Gd at 2.73 and 2.74 Å (100° apart) and 2 Cs at 3.40 and 3.48 Å", "Cl2": "2 Gd at 2.76 and 2.79 Å (108° apart) and 2 Cs at 3.53 and 3.89 Å", "Cl3": "1 Gd at 2.67 Å and 4 Cs at 3.47 to 3.70 Å", "Cl4": "2 Gd at 2.66 and 2.89 Å (105° apart) and 1 Cs at 3.36 Å"}, "lowest_mixture_of_other_formulas": [{"formula": "CsGd2Cl7", "space_group": "Pnma", "share_of_atoms": 0.556, "formation_energy_eV_per_atom": -2.668, "structure_is_from": "the Materials Project"}, {"formula": "Cs2GdCl5", "space_group": "Pnma", "share_of_atoms": 0.444, "formation_energy_eV_per_atom": -2.577, "structure_is_from": "the Materials Project"}], "energy_above_that_mixture_meV_per_atom": 13}, "notes_on_the_results": {"notes": ["DFT reaches this structure both by itself and after a learned potential has taken the relaxation's first steps. No distortion of lower symmetry was looked for, except any that an order of spins or orbitals brings, so the crystal may be unstable against one.", "The lowest orders that were compared lie within 1 meV per magnetic atom of each other, so in this method the crystal would order only below about 10 K, if at all, unless other pairs of spins couple more strongly.", "Through its 7 Cl, Gd shares edges with 3 Gd. That count leaves out Cs.", "Learned potentials relaxed some other structures of this formula and put them higher, and DFT didn't calculate them, so one may still be lower.", "The magnetic order is undecided, since the lowest states are too close to rank with confidence."], "on_the_method": {"known_error": "On compounds with a large volume per atom in our tests, it missed measured formation enthalpies by 0.06 eV per atom and volumes by 1.7% on average. Its competing phases and elements may have used any of our builds. Put on one zero, their energies agreed within 0.13 meV per atom in nine of ten, but about one magnetic run in fifty ended in another state."}}, "run_times": {"relaxation_and_ground_state": ["The learned potential PET-OMat, first guess at the structure, which DFT may not use (12 atoms): 10 s on 4 vCPUs (Intel Xeon).", "r²SCAN+rVV10 single point, 32 runs (spin-polarised): from 6 s (12 atoms, 30 k-points, light settings) to 41 s (12 atoms, 120 k-points) on 16 vCPUs, summing to 8.8 min.", "r²SCAN+rVV10 relaxation, 5 runs (spin-polarised): from 7 s (12 atoms, 18 k-points, 2 steps) to 33 s (24 atoms, 18 k-points, 6 steps) on 16 vCPUs, summing to 84 s.", "r²SCAN+rVV10 single point with band energies, 3 runs (24 atoms, 60 k-points, spin-polarised): from 47 s (bands at 15 k-points) to 2.0 min (bands at 95 k-points) on 16 vCPUs (Intel Xeon), summing to 4.2 min.", "Together these used 3.8 vCPU-hours."]}}